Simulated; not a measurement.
{"property": "capture of carriers at a defect's level", "host": "β-Ga₂O₃", "formula": "Ga2O3", "space_group": "C2/m", "defect": "N on a site of O next to a vacancy of O", "symbol": "N_O–v_O", "level": "(+3/+2)", "lies_on": "site 2 of O's 3 kinds (4 Ga at a mean 2.01 Å in the crystal) and site 3 of O's 3 kinds (3 Ga at a mean 1.87 Å in the crystal)", "series": ["Capture at the levels of N_O–v_O in β-Ga₂O₃", "Capture at the (+3/+2) level of N_O in β-Ga₂O₃, alone and with a neighbouring defect", "Capture at the (+3/+2) level of v_O in β-Ga₂O₃, alone and with a neighbouring defect"], "method": "Every value is calculated by DFT, and not measured, in our plane-wave PAW DFT code. Each is under its method's name: the screened hybrid HSE06; DD-r²SCAN, which is r²SCAN with a share of 1/ε∞ = 0.265 of unscreened exact exchange; the middle-range hybrid HISS; or plain r²SCAN, whose gap is too narrow. The cell has 170 sites, on r²SCAN's lattice, with one mean-value k-point and smooth cutoffs centred on 510 eV (HSE06 and HISS) and 540 eV (DD-r²SCAN and r²SCAN). Each charge's start came from a search of many sites, shapes and spins in r²SCAN and HSE06, on an earlier build. HSE06 relaxed those starts. To find two states that a downhill path joins, one charge's structure is then given the other charge and relaxed. Each method relaxed both states at those spins, and followed each along the line through the minima, with closed shells kept unpolarised. Lower electronic states were searched for at both minima's structures, and not at the other points. The points take a looser SCF tolerance than the default, which moved a test's energy by under 0.2 meV. Where the carrier leaves its orbital on the defect, the difference of the two curves is extended as a straight line. Levels have Kumagai and Oba's correction (Phys. Rev. B 89, 195205), and count from that method's own band edges. The ions beyond the cell are added, as a second vibration that a point charge displaces, to the relaxation energies, Huang–Rhys factors, light, barriers and cross-sections. Cross-sections follow Alkauskas, Yan and Van de Walle (Phys. Rev. B 90, 075202), on each method's anharmonic curves. All take HSE06's electron–phonon coupling with the bands within 26 meV of the edge, uncorrected for the cell's charge, and a point charge's Sommerfeld factor at HSE06's harmonic mean mass. That analysis is by our own code. There is no spin–orbit coupling, dispersion term, vibrational entropy or narrowing of the gap by vibrations.", "lab_check": {"result": "This kind missed most of the marks that were set before it was compared with measurements. Only its levels passed. The figures are HSE06's, mostly for Si, Ge and GaN, and no gate oxide or silicon nitride was checked.", "levels": "Passed in HSE06 and DD-r²SCAN, and missed in the other two. 55 of 57 were found, and missed by 0.13 eV on average (10% of the gap), and by up to 0.67. DD-r²SCAN's missed by 0.13, HISS's by 0.18 and r²SCAN's by 0.28. Differences within a host missed by 0.14 eV, which is 90% of their mean size, though those over 0.2 eV had the right sign in 93% of pairs. The only three in oxides (Ga₂O₃ and ZnO) were all about 0.4 eV too shallow (34 to 71% of their depth). HSE06's gaps of GaN and AlN are 8% too narrow, and the other hybrids' 5 to 16% too wide. Oxides' gaps may be further off.", "relaxation_energies": "Missed. 20 were too large by 0.17 eV on average (53% of the measured mean), as an offset and not a factor, and the other hybrids' were larger still. In GaN about 0.07 eV of that comes from how the measured ones are defined. Changes within a host were good to 28%, and those over 0.1 eV had the right sign in 96% of pairs. Ten phonon energies were 37% too low, largely as they leave out the ions beyond the cell.", "light": "Missed. All 16 energies were too low, by 0.45 eV on average (17%; DD-r²SCAN's missed by 12% and HISS's by 11%) and by up to 1.3 in ZnO, though changes over 0.2 eV within a host all had the right sign. Ten widths in GaN were within 11% on average, but their order was unreliable.", "cross_sections": "Missed badly. 30 of 44 got a value. The 16 that release under three times their relaxation energy were off by a median factor of 10, and by up to 10⁵. The other 14 were off by a median factor of about 6,000, and by up to 10¹⁰ or more, nearly all too low, as were all 7 at attractive centres.", "barriers": "Missed. The cross-sections' own had a value for only 11, which missed by 0.02 eV on average, or as much as their size. Of the 16 classical barriers on the curves, 8 were under 0.1 eV, and the rest were 0.12 to 2.3 eV. So a high barrier or a small cross-section here doesn't show that the real capture is slow."}, "known_error": "A random sample, of 69 levels of 25 defects, was repeated in HSE06 in a cell about twice as large, at one k-point. In gaps over 2 eV the levels moved by 0.3% of the gap on average, the relaxation energies by 1.5% of their mean and the barriers by 5% of theirs. In narrower gaps those were 1.3%, 7% and 27%, the last mostly in a few cases. Cross-sections typically moved under twofold, but at worst by over 10⁵ (in Ge). By the later, fuller set of those repeats, about one in nine distances between the minima, and one in seven Huang–Rhys factors, moved by 10% or more. Searching 26 crossings in all coordinates changed their barriers by about 20% of their mean, and lowered 5 by over 0.1 eV. In a small cell, VASP's HSE06 repeated 172 sums of the two relaxation energies to 0.3% of their mean in the wider gaps, and to 0.5% in the narrower. In one more it ended in another electronic state, and was 55% higher. A barrier that rests on an extended curve is rough. Searching 61 defects again, with three times the random moves, found a lower state at 7 of their 183 stable charges (4%).", "definitions": "Q is the mass-weighted distance along the straight line from the higher charge's minimum (x = 0) to the lower's (x = 1). A charge's relaxation energy is its energy at the other's structure above its own minimum. Its phonon energy is from the cell's curvature along Q about that minimum, and its Huang–Rhys factor counts the phonons in its relaxation. A barrier on the curves is the least classical energy at which the two states meet, with the carrier at its band's edge. Tunnelling or a crossing off the line can make a real activation energy far lower, and a repulsive centre's field adds to it. Marcus's is (released − λ)²/4λ, for the mean relaxation energy λ, where the two are within twofold. A capture is inverted if it releases more than the final charge's relaxation energy. Light's energies are vertical ones, between the level and that band's edge. They're given where they lie in the gap and both charges keep the carrier on the defect, and don't show that it glows. A width is at half height, for a Gaussian. It takes one vibration along the line for all those in the cell, and so is narrower than they would give wherever soft and stiff ones both take part. A cross-section is for direct capture by many phonons alone, into one final structure, and is the coefficient over √(3kT/m), with the density-of-states mass. It leaves out capture through excited or hydrogen-like states, other vibrations, Auger capture and light, so a real one can be far larger. The carrier is taken to be in its band, though many oxides trap holes by themselves. A host's atom between the sites, with an empty site beside it, has sometimes just swung aside by about 1 Å, with its bonds whole. A small v is a vacancy.", "notes_with_values_in_HSE06_unless_they_name_another_method": ["In this host HSE06 traps a hole with no defect, about 0.24 eV from its band's edge. So a defect binds one only by as much as its level is deeper than that.", "Some of these results are doubtful; see the notes after them."], "band_gap_eV": {"HSE06": 4.21, "DD-r²SCAN": 5.54, "HISS": 5.39, "r²SCAN": 3.02}, "level_above_valence_band_eV": {"HSE06": 1.04, "DD-r²SCAN": 1.4, "HISS": 1.5, "r²SCAN": -0.01}, "distance_between_the_minima_u½Å": {"HSE06": 4.27, "DD-r²SCAN": 4.34, "HISS": 4.47, "r²SCAN": 4.05}, "longest_move_of_an_atom_Å": {"HSE06": 0.59, "DD-r²SCAN": 0.58, "HISS": 0.59, "r²SCAN": 0.57}, "part_of_each_relaxation_energy_from_ions_beyond_the_cell_eV": 0.3, "states": [{"charge": 3, "net_spin_μB": 0, "structure_in_HSE06": "One N lies 0.66 Å from a 3-fold site of O, with 1 O at 1.50 Å and 3 Ga at 1.97 to 2.03 Å. A 4-fold site of O is empty, 2.50 Å from the N. Of the host's other atoms, these have drawn together: O–Ga from 3.30 to 1.95 Å and Ga–Ga from 3.62 to 2.87 Å.", "relaxation_is_a_rough_one_from_an_extended_curve_in": "r²SCAN", "relaxation_energy_eV": {"HSE06": 2.32, "DD-r²SCAN": 2.41, "HISS": 2.72, "r²SCAN": 1.58}, "phonon_energy_meV": {"HSE06": 74, "DD-r²SCAN": 73, "HISS": 78, "r²SCAN": 65}, "Huang_Rhys_factor": {"HSE06": 31.0, "DD-r²SCAN": 33.0, "HISS": 35.0, "r²SCAN": 23.0}}, {"charge": 2, "net_spin_μB": 1, "structure_in_HSE06": "One N lies on a 3-fold site of O, with 3 Ga at 1.89 to 1.94 Å. A 4-fold site of O is empty, 2.80 Å from the N. Of the host's other atoms, these have drawn together: O–Ga from 3.30 to 2.03 Å and Ga–Ga from 3.62 to 2.79 Å.", "relaxation_is_a_rough_one_from_an_extended_curve_in": "HSE06, DD-r²SCAN, HISS and r²SCAN", "relaxation_energy_eV": {"HSE06": 3.8, "DD-r²SCAN": 4.22, "HISS": 4.49, "r²SCAN": 3.41}, "phonon_energy_meV": {"HSE06": 34, "DD-r²SCAN": 35, "HISS": 35, "r²SCAN": 34}, "Huang_Rhys_factor": {"HSE06": 110.0, "DD-r²SCAN": 120.0, "HISS": 120.0, "r²SCAN": 96.0}}], "electron_capture": {"reaction": "N_O–v_O(+3) + e⁻ → N_O–v_O(+2)", "centre": "attractive", "energy_released_eV": {"HSE06": 3.17, "DD-r²SCAN": 4.14, "HISS": 3.89, "r²SCAN": 3.03}, "barrier_rests_on_an_extended_curve_in": "HSE06, DD-r²SCAN, HISS and r²SCAN", "barrier_on_the_curves_eV": {"HSE06": 0.04, "DD-r²SCAN": 0.0, "HISS": 0.03, "r²SCAN": 0.02}, "Marcus's_barrier_eV": {"HSE06": 0.0, "DD-r²SCAN": 0.05, "HISS": 0.01}, "no_cross_section": "No usable electron–phonon coupling was obtained."}, "hole_capture": {"reaction": "N_O–v_O(+2) + h⁺ → N_O–v_O(+3)", "centre": "repulsive", "energy_released_eV": {"HSE06": 1.04, "DD-r²SCAN": 1.4, "HISS": 1.5, "r²SCAN": -0.01}, "Marcus's_barrier_eV": {"HSE06": 0.33, "DD-r²SCAN": 0.28, "HISS": 0.31}, "no_cross_section": "No usable electron–phonon coupling was obtained."}, "agreement_between_methods": {"the_level_lies": {"in the gap's lower half": "HSE06, DD-r²SCAN and HISS", "outside the gap": "r²SCAN"}, "the_lower_barrier_on_the_curves_is": {"the electron's": "HSE06, DD-r²SCAN, HISS and r²SCAN"}, "the_electron's_capture_is": {"not inverted": "HSE06, DD-r²SCAN, HISS and r²SCAN"}, "the_hole's_capture_is": {"not inverted": "HSE06, DD-r²SCAN, HISS and r²SCAN"}, "range_of_λ_among_the_hybrids_as_percent_of_its_mean": 16}, "atoms_in_HSE06": {"orbital_that_takes_the_carrier": "By Löwdin's projections at x = 0.4 and one k-point, which can make like atoms differ, it has 56% on N1 (mostly p) and 25% on O1 (mostly p), and 1% on the half of the atoms that is furthest from the defect.", "bonds_and_near_distances_that_change_most_Å_from_+3_to_+2": ["O1–N1 1.505 → 2.566", "Ga8–O1 2.358 → 1.984", "Ga6–O1 2.004 → 1.818", "Ga2–Ga6 4.311 → 4.478", "Ga7–O1 2.000 → 1.844", "Ga5–Ga6 4.341 → 4.470", "Ga3–N1 2.029 → 1.903", "O4–Ga9 2.150 → 2.046", "Ga6–Ga4 4.361 → 4.428"], "shortest_distances_between_a_vacancy's_neighbours_Å": ["Ga–Ga 3.34 → 3.35 (3.04 in the perfect crystal)", "Ga–Ga 3.34 → 3.39 (3.11 in the perfect crystal)", "Ga–Ga 3.45 → 3.44 (3.11 in the perfect crystal)", "Ga–Ga 4.31 → 4.48 (3.45 in the perfect crystal)", "Ga–Ga 4.36 → 4.43 (3.28 in the perfect crystal)", "Ga–Ga 4.34 → 4.47 (3.45 in the perfect crystal)"], "columns": "atom | place at x = 0, in Å from the defect's middle | move to x = 1, in Å | moments at x = 0 and 1, in μB | Bader charges likewise", "nearest_atoms": ["N1 | -0.86 -0.72 -0.54 | 0.05 -0.06 -0.58 | 0.00 0.77 | -0.90 -1.16", "O1 | -1.19 -0.78 0.93 | -0.24 -0.03 0.44 | 0.00 0.06 | -0.95 -1.31", "Ga1 | -1.84 0.77 -1.38 | -0.01 -0.01 -0.07 | 0.00 0.03 | 1.92 1.93", "Ga2 | 1.11 -0.93 -0.94 | 0.00 -0.01 -0.08 | 0.00 0.03 | 1.96 1.96", "Ga3 | -1.82 -2.30 -1.39 | -0.03 -0.04 -0.09 | 0.00 0.03 | 1.91 1.92", "Ga4 | 2.97 0.73 1.29 | -0.01 0.00 0.00 | 0.00 0.00 | 2.01 2.01", "Ga5 | 1.04 2.41 -1.02 | 0.01 0.00 -0.01 | 0.00 0.00 | 2.01 2.01", "O2 | 1.23 0.71 -1.93 | 0.12 0.04 -0.03 | 0.00 0.01 | -1.33 -1.33", "O3 | 2.82 2.14 -0.18 | 0.02 0.02 0.01 | 0.00 0.00 | -1.33 -1.33", "Ga6 | -1.28 0.73 2.24 | -0.05 -0.01 0.11 | 0.00 0.00 | 1.94 1.95", "Ga7 | -0.34 -2.37 1.80 | -0.09 0.08 0.03 | 0.00 0.00 | 1.98 1.99", "Ga8 | -3.54 -0.85 1.11 | 0.14 -0.01 0.03 | 0.00 0.00 | 2.02 2.04", "O4 | -3.22 0.61 2.38 | -0.14 0.10 0.03 | 0.00 0.00 | -1.33 -1.34", "Ga9 | -3.40 2.34 1.11 | 0.01 -0.02 0.03 | 0.00 0.00 | 2.04 2.05"]}, "curves_in_HSE06": {"columns": "x | Q in u½Å | the cell's energy in eV above its own minimum, of N_O–v_O(+3) | of N_O–v_O(+2). Brackets mark a point that the curve leaves out, as one charge's electrons are changing their state there or before it, and a dash one that wasn't obtained.", "points": ["-0.35 | -1.48 | 2.678 | (5.445)", "-0.28 | -1.18 | 1.455 | (4.224)", "-0.20 | -0.85 | 0.619 | (3.386)", "-0.16 | -0.67 | 0.350 | (3.115)", "0.00 | 0.00 | 0.000 | (2.734)", "0.20 | 0.85 | 0.279 | 2.097", "0.40 | 1.71 | 0.787 | 1.053", "0.60 | 2.56 | 1.283 | 0.427", "0.80 | 3.42 | 1.690 | 0.101", "1.00 | 4.27 | 2.022 | 0.000", "1.23 | 5.27 | 2.389 | 0.132", "1.50 | 6.40 | (2.906) | 0.597", "1.76 | 7.54 | (3.626) | 1.399", "2.04 | 8.74 | (4.638) | 2.598"]}, "host_crystal": {"primitive_cell_Å": ["0.0000 3.0398 0.0000", "-1.3888 0.0000 5.6410", "6.1283 -1.5199 0.0022"], "supercell_matrix": [[-2, -2, -1], [-4, 1, 0], [1, -1, -2]], "nearest_image_Å": 12.6, "means_over_directions_in_r²SCAN": {"optical_permittivity": 3.78, "static_permittivity": 11.0, "mean_longitudinal_optical_phonon_meV": 80}, "masses_of_one_band_and_valley_in_HSE06": {"electron": {"density_of_states": 0.27, "harmonic_mean": 0.27}, "hole": {"density_of_states": 3.7, "harmonic_mean": 3.6}}}, "notes_on_the_results": {"notes_with_values_in_HSE06_unless_they_name_another_method": ["At the other charge's structure N_O–v_O(+3) has a lower electronic state than the one whose values are given: by 0.32 eV in HSE06 (net spin 2 μB), 0.38 eV in DD-r²SCAN (net spin 2 μB) and 0.23 eV in HISS (net spin 2 μB).", "In the search for starts this pair at +3 lay above its separated parts at every Fermi level, so there it isn't bound, and would last only while they can't move.", "In r²SCAN the level lies outside the gap, so one of the two charges would give up its carrier to a band."]}, "run_times": ["HSE06 relaxation and search for lower electronic states in our DFT code, 3 runs (169 atoms): 25 to 29 s each on one H100.", "HSE06 in our DFT code: both charges' relaxations, the points of both curves, and the searches for lower electronic states (169 atoms): 227 s on one H100.", "HSE06 relaxation of the perfect supercell, and band edges in the primitive cell, in our DFT code (170 atoms): 19 s on one H200.", "DD-r²SCAN in our DFT code: both charges' relaxations, the points of both curves, and the searches for lower electronic states (169 atoms): 325 s on one H100.", "DD-r²SCAN relaxation of the perfect supercell, and band edges in the primitive cell, in our DFT code (170 atoms): 17 s on one H200.", "HISS in our DFT code: both charges' relaxations, the points of both curves, and the searches for lower electronic states (169 atoms): 288 s on one H100.", "HISS relaxation of the perfect supercell, and band edges in the primitive cell, in our DFT code (170 atoms): 51 s on one H200.", "r²SCAN in our DFT code: both charges' relaxations, the points of both curves, and the searches for lower electronic states (169 atoms): 1,085 s on 32 vCPUs (Intel Xeon 6975P-C).", "r²SCAN relaxation of the perfect supercell, and band edges in the primitive cell, in our DFT code (170 atoms): 20 s on 32 vCPUs (AMD EPYC)."]}